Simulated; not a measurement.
{"formula": "Ni2Cu3Al", "space_group": "Cmmm", "property": "optical response and colour of a metal", "method": {"name": "r²SCAN", "program": "dft", "known_error": "In our tests on 21 metals, its reflectance near 633 nm missed the measured one by 4 percentage points in the median, but by 19 to 28 in copper, TiN and AuAl₂, and in an earlier test by 38 in VN."}, "notes": ["The spectrum is that of independent particles, without local fields or spin–orbit coupling. The free electrons' damping isn't calculated, but taken as 0.1 eV. The transitions between bands are smeared by 0.1 eV, and their lifetimes, which would smooth peaks and dips, are left out.", "A reflectance is a flat surface's at normal incidence, and the colour is that of its mirror reflection in daylight. They and ε are means over polarisations. The film is free-standing and has that mean ε, and the sunlight is AM1.5G. The sphere is far smaller than the wavelength, and a value for a range is a mean over photon energy.", "r²SCAN puts the filled d bands of Cu too high, so any transitions from them begin too low, in a true metal by some tenths of an eV.", "The lowest plasmon is taken as the first energy at which ε₁ rises through zero with an ε₂ under 2, or under 5 if that zero is sharp. The strongest peak of energy loss can lie far higher. Over 8 eV ε₁ often grazes zero, so the plasmon can be many eV wide, and another zero could have counted. Its energy hasn't been tested against measurement."], "structure": {"cell": {"a": 3.676, "b": 10.554, "c": 3.505}, "sites": [["Ni", "4i", 0, 0.335, 0], ["Cu", "2a", 0, 0, 0], ["Cu", "4j", 0, 0.1694, 0.5], ["Al", "2c", 0.5, 0, 0.5]], "relaxed_in": "r²SCAN", "starting_structure": "a calculated one from the Alexandria database"}, "values": {"unscreened_plasma_energy_of_free_electrons_eV": 5.72, "least_unscreened_plasma_energy_over_polarisations_eV": 4.54, "polarisation_of_plasmon_and_onset": "along c", "lowest_plasmon_eV": 11.3, "interband_onset_eV": null, "reflectance_percent": {"450 nm": 58, "550 nm": 57, "633 nm": 61, "650 nm": 61}, "permittivity_at_633_nm": {"ε1": -6.6, "ε2": 19}, "interband_ε2": {"0.5 eV": 61, "0.75 eV": 42, "1 eV": 32, "1.25 eV": 24, "1.5 eV": 22, "2 eV": 18, "3 eV": 11, "5 eV": 7.0}, "plasmonic_quality_−ε1/ε2_at_633_nm": 0.35, "colour_CIELAB": {"L*": 81, "a*": 2, "b*": 0, "C*": 2}, "sunlight_absorbed_by_an_opaque_piece_percent": 34, "daylight_through_a_10_nm_film_percent": 25, "width_of_hyperbolic_range_eV": 0.0, "absorption_of_a_small_sphere_in_water_um2_per_um3": {"400 to 700 nm": 17, "700 to 1350 nm": 4.9}, "mean_interband_ε2_from_800_to_2500_nm": 34}, "ground_state": {"method": "r²SCAN", "program": "dft", "energy_above_hull_meV_per_atom": 61, "magnetic_order": "none"}, "notes_on_the_results": {"notes": ["The free electrons' plasma energy is 5.72 eV (4.5 along a, 5.5 along b and 6.8 along c). The plasmon is given for light polarised along c, where the crystal conducts best. That polarisation's ε₁ first rises through zero at 4.53 eV, but with an ε₂ of 5.0 that is too damped to count as a plasmon. The lowest zero that is sharp, or has little loss, is the plasmon at 11.30 eV.", "Up to 8 eV, the mean ε₂ of the transitions between bands has a local peak of 9.1 at 5.4 eV. For light polarised along c, the ε₂ of the transitions between bands is already over 1 at 0.3 eV, the lowest energy that is looked at, so no onset is given. A clear window, in which it stays under 1 just above the plasmon, is looked for only where the plasmon lies under 5 eV.", "At 633 nm, depending on the polarisation, it reflects 57% along a, 64% along b and 62% along c, a contrast of 6 points by the unrounded values.", "Between 0.5 and 5 eV, a small sphere of it in water absorbs with its most prominent peak at 4.32 eV, where its cross-section for each volume is 71 μm² per μm³ and ε is −1.7 + 5.5i for the polarisation that absorbs most. The sphere's plasmon needs ε₁ near −3.5 and a small ε₂.", "From 4.49 eV to 4.73 eV, ε₁ is negative for one polarisation and positive for another, and that is the widest of several such stretches. But to count as hyperbolic it has to be larger in size than ε₂ in both, and no such range is 0.05 eV wide. Within that stretch it comes nearest at 4.58 eV, where ε is 0.48 + 5.1i along a, −0.47 + 5.4i along b and 0.37 + 5.1i along c."]}, "run_times": {"this_property": ["r²SCAN single point with independent-particle optics (6 atoms, 864 k-points, 432-point k-mesh for the optics, 83 bands, k·p interpolation between the k-points): 57 s on 4 vCPUs (AMD EPYC)."]}}